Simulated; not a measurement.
{"formula": "KNpF5", "space_group": "C2/c", "property": "relaxed structure and formation energy", "method": {"name": "r²SCAN", "program": "dft", "known_error": "On compounds of Pa to Cm in our tests, with or without rVV10, it missed over 50 measured formation enthalpies by 0.07 to 0.08 eV per atom and 147 volumes by 2.2% on average."}, "notes": ["The values with spin–orbit coupling rest on a further run, with no atom moved and the spins started along c. All the others leave it out. With Pa to Cm we haven't tested the coupling's effect on the formation energy against measurement, and it can differ much between functionals and between programs.", "The hull is built from a list of measured and predicted phases of these elements, in the same method. Most of those were relaxed by a learned potential and then loosely by DFT, which in a few left the potential's cell as it was.", "In our tests the cohesive energies of Th to Cm missed by up to 1 eV per atom.", "A label such as F1 counts that element's sites, in the structure's order.", "The formation energy is relative to bcc K, α-Np and F₂ molecules.", "Our list of phases has no other structure of this formula, so none was compared.", "A partly filled 5f shell has several states in r²SCAN, and a calculation can end in one that is up to 0.1 eV per atom above the lowest, with another gap and another ranking of the magnetic orders.", "The moments on neptunium are the spins alone, without the orbital moment, which opposes the spin and is usually as large or larger. The real moments on neptunium, and their order, may be quite different, or they may vanish.", "Neptunium has no stable isotope, so this crystal is radioactive.", "With spin–orbit coupling a gap in r²SCAN is usually too narrow, so it needn't be nearer the real one than the gap without.", "r²SCAN can choose the wrong magnetic order, or give one to a crystal that really has none."], "caution": "Some of these results are doubtful; see the notes after them.", "structure": {"cell": {"a": 10.396, "b": 7.45, "c": 8.936, "beta": 115.46}, "sites": [["K", "4e", 0, 0.4711, 0.25], ["Np", "4a", 0, 0, 0], ["F", "4e", 0, 0.0601, 0.25], ["F", "8f", 0.0082, 0.2845, 0.9741], ["F", "8f", 0.2247, 0.0131, 0.6139]], "relaxed_in": "r²SCAN", "before_relaxation": {"source": "a calculated one from the Alexandria database", "space_group": "C2/c", "cell": {"a": 10.064, "b": 7.304, "c": 8.993, "beta": 112.51}, "sites": [["K", "4e", 0, 0.4691, 0.25], ["Np", "4a", 0, 0, 0], ["F", "4e", 0, 0.0612, 0.25], ["F", "8f", 0.033, 0.2863, 0.983], ["F", "8f", 0.2232, 0.0462, 0.6077]]}}, "values": {"formation_energy_eV_per_atom": -3.703, "energy_above_hull_meV_per_atom": 110, "cohesive_energy_eV_per_atom": 5.08, "band_gap_eV": 1.93, "gap_is_direct": true, "least_direct_gap_eV": 1.93, "density_g_per_cm3": 3.95, "volume_Å3_per_atom": 22.32, "magnetic_order": "antiferromagnetic", "kind_of_order_is_decided_in_this_method": false, "net_moment_μB_per_formula_unit": 0.0, "formation_energy_with_spin_orbit_eV_per_atom": -3.703, "band_gap_with_spin_orbit_eV": 1.83, "dimensions_of_bonding": 3, "is_polar": false, "nearest_neighbours_Å": {"Np–F": 2.11, "K–F": 2.59}, "neighbours": {"K": "7 F at 2.59 to 3.06 Å [distorted KF₇ pentagonal bipyramid]", "Np": "6 F (2 at 2.11, 2 at 2.14 and 2 at 2.28 Å) [NpF₆ octahedron, angles 86 to 94°]", "F1": "2 Np at 2.28 Å (157° apart) and 1 K at 3.06 Å", "F2": "1 Np at 2.14 Å and 2 K at 2.68 and 2.86 Å", "F3": "1 Np at 2.11 Å and 1 K at 2.59 Å"}, "lowest_mixture_of_other_formulas": [{"formula": "K7Np6F31", "space_group": "R3", "share_of_atoms": 0.786, "formation_energy_eV_per_atom": -3.788, "structure_is_by_analogy": true}, {"formula": "KNp2F9", "space_group": "Pnma", "share_of_atoms": 0.214, "formation_energy_eV_per_atom": -3.905, "structure_is_from": "the Materials Project"}], "energy_above_that_mixture_meV_per_atom": 110}, "notes_on_the_results": {"notes": ["DFT reaches this structure both by itself and after a learned potential has taken the relaxation's first steps. No distortion of lower symmetry was looked for, except any that an order of spins or orbitals brings, so the crystal may be unstable against one.", "The lowest orders that were compared lie within 1 meV per magnetic atom of each other, so in this method the crystal would order only below about 10 K, if at all, unless other pairs of spins couple more strongly.", "Through its 6 F, Np shares corners with 2 Np (Np–F–Np 157°). That count leaves out K.", "The magnetic order is undecided, since the lowest states are too close to rank with confidence.", "The gap depends on the order: in r²SCAN and on the same k-points, another state, with a net moment of 3.0 μB per formula unit, has a gap that is 0.12 eV narrower.", "The band gap is direct, at the zone-boundary point k = (1, 0, 0). r²SCAN puts the filled 5f levels of neptunium too high and the empty ones too low, so the real gap may be much wider than r²SCAN's, as it was by 1.5 to 2 eV in our tests of three dioxides. Here k is in the reciprocal axes of the conventional cell."]}, "run_times": {"relaxation_and_ground_state": ["The learned potential PET-OMat, first guess at the structure, which DFT may not use (14 atoms): 8 s on 4 vCPUs (AMD EPYC).", "r²SCAN single point, 7 runs (14 atoms): from 43 s (32 k-points, light settings) to 2.8 min (32 k-points, spin-polarised, light settings) on 4 vCPUs (Intel Xeon), summing to 12 min.", "r²SCAN single point, 8 runs (spin-polarised): from 15 s (28 atoms, 16 k-points, light settings) to 1.8 min (28 atoms, 24 k-points, light settings) on 16 vCPUs, summing to 8.9 min.", "r²SCAN relaxation, 3 runs (14 atoms, spin-polarised): from 36 s (30 k-points, 3 steps) to 2.3 min (36 k-points, 10 steps) on 16 vCPUs, summing to 4.7 min.", "r²SCAN single point with band energies, 2 runs (14 atoms, 144 k-points, spin-polarised): 56 s (bands at 36 k-points) and 3.1 min (bands at 158 k-points) on 16 vCPUs.", "r²SCAN single point with band energies (14 atoms, 18 k-points, bands at 13 k-points, spin-polarised): 89 s on 4 vCPUs (Intel Xeon).", "r²SCAN+SOC single point with band energies, 2 runs (14 atoms, 18 k-points): 1.8 min (bands at 13 k-points) and 7.4 min (with a search for the band edges over many further k-points) on 16 vCPUs (Intel Xeon).", "Together these used 8.0 vCPU-hours."]}}